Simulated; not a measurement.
{"property": "core-level binding energies and their shifts (XPS)", "surface": "Mo(110), with half a layer of O in threefold hollows (2×1)", "species": "What this step leaves on the surface.", "step": "Dissociative adsorption, on Mo(110), with half a layer of O in threefold hollows (2×1): MoO₂Cl₂ dissociates at its bond to Cl", "equation": "MoO₂Cl₂ → MoO₂Cl* + Cl*", "notation": "A star marks what is bound to the surface.", "molecules": ["MoO₂Cl₂, dichlorodioxomolybdenum"], "structure_from": "r²SCAN+rVV10 in our DFT code relaxed it, after a search with a learned potential. In that functional the step's energy is -2.86 eV, where a negative one is downhill. That doesn't show that the step occurs, and the product may have lower forms.", "series": ["Core levels after a step on several surfaces: MoO₂Cl₂ dissociates at its bond to Cl, changing the surface"], "slab": "The slab was cut from the bulk crystal, with 4 atomic layers. The lowest 2 are held at the bulk's places. Here its cell has 65 Mo, 10 O and 2 Cl in all, on 1.12 nm², which makes 0.89 of the added species per nm². The pattern of O is borrowed from W(110).", "definition": "A binding energy is the energy that takes one electron out of that atom's core shell, with the other electrons relaxed and the nuclei held, as in the main line of an X-ray photoelectron spectrum (XPS). It counts from the Fermi level. For a shift from a gas, the clean face's work function is added. A shift is this line less the other, so that a positive one is a higher binding energy. Its initial-state part is the change in the depth of the shell's Kohn–Sham level without a hole, and its final-state part is the rest, which is negative where the hole is better screened. Satellites, multiplets and vibrations are left out.", "method": "Plane-wave PAW DFT in VASP 6.6.1, in r²SCAN, RPBE and PBEsol, all on that one structure, with a cutoff of 450 eV, real-space projectors, Gaussian smearing of 0.15 eV, a Γ-centred 3×3 mesh, and the Coulomb kernel cut off across the vacuum. The PAW files are Mo_sv, O and Cl_GW. Each energy is the difference of two self-consistent total energies, with and without the hole (ΔSCF). The hole is spherical and has no spin, and the rest of the core is frozen. The runs have no spin. The electron goes to the Fermi level. Our own classical correction, for a charge and its mirror image with the calculated dipole, takes out the repulsion of the hole's periodic images. Charges are Bader's, from critic2, and count the hole's own. They're only a rough guide to a shift, since a hole makes its atom's basin swell, and the border between two atoms of one element moves easily. So a species' gain of Bader electrons overstates what the hole draws from the slab, most of all where its atom is bonded to the surface. A bond here is a distance within about 0.4 Å of the sum of two covalent radii.", "scale": "The calculation gives only differences, so each functional is made to match one measured line of each element, which no shift depends on: Mo 3d5/2 at 227.9 eV from the Fermi level in molybdenum (as given by the X-Ray Data Booklet); Cl 2p3/2 at 207.39 eV in HCl gas (as given by Beach, 1985); O 1s at 539.9 eV in H2O gas (as given by Ozaki et al., 2016).", "known_errors": "Our lab check was on faces of metals, clean and with atoms or small molecules. r²SCAN missed 19 measured shifts of the substrate's own top atoms by 0.07 eV on average, or 20% of their mean size (RPBE by 0.06 eV and PBEsol by 0.06 eV), and by 0.1 at most, and had the right sign in 15 of the 15 of 0.2 eV or more. It missed 34 binding energies by 0.20 eV on average, or 0.05% (RPBE by 0.26 eV and PBEsol by 0.27 eV), and by 0.7 at most. In a change of those from one species or surface to another it missed by 0.29 eV, or 23% of the changes' mean size. That met our own marks. It had no case like this one, with such a species on this sort of substrate, so these values' errors may be larger. A transition metal's own line in a compound is less sure: r²SCAN missed 6 measured shifts of Ti, Cr, Fe and Co between gases by 0.45 eV on average, or 18% (HSE06 by 0.30 eV). On the molecules by which we chose the PAW files, r²SCAN's shifts differed on average from those of all-electron PySCF, whose whole core relaxes, by 0.17 eV for Mo (3%; 4 molecules; 0.04 eV in the final-state part alone), 0.09 eV for Cl (3%; 7 molecules; 0.03 eV in the final-state part alone) and 0.03 eV for O (2%; 8 molecules; 0.05 eV in the final-state part alone). In tests on Al, Cu or Ru, a line moved by 0.02 eV on average and 0.07 at most with the holes twice as far apart, at the same coverage (6 holes, in PBEsol); by 0.01 eV on average and 0.02 at most with a finer k-mesh (6 holes, in PBEsol); by 0.04 eV on average and 0.14 at most with a cutoff of 600 eV and exact projectors (6 holes, in r²SCAN). At the top of a tall species the holes' distance moved one by 0.11 eV. No thicker slab of a metal was tested. No shift of a surface species from a free molecule was checked against measurements, and such a one also has the error of the face's vacuum level. The lines are for this coverage, and include the field of the species in the other cells. In three PBEsol tests outside metals, a quarter of the coverage moved a line by 0.14 to 0.37 eV, or 14 to 27% of the species' change to the vacuum level. A line also depends on its structure: bonds 0.02 Å shorter moved one molecule's Hf 4f by 0.22 eV.", "doubts_on_the_structure": ["Each line's atom is described by its bonds in the structure that was used."], "not_calculated": "The lines of 2 further sorts of atom in or beside the species.", "substrate": {"about": "Its own lines are of a hole in a supercell of 64 atoms of the bulk crystal, at the slab's calculated lattice. The scales' crystals have lattices of their own, so even a pure metal's line can differ a little from the one that sets its scale.", "binding_energy_eV": {"Mo 3d5/2": {"r²SCAN": 227.9, "RPBE": 227.9, "PBEsol": 227.9}}, "clean_face's_work_function_eV": {"r²SCAN": 5.09, "RPBE": 4.9, "PBEsol": 5.16}, "work_function_with_the_species_in_r²SCAN_eV": 5.49}, "lines": [{"line": "Mo 3d5/2", "atom": "Mo1", "which_is": "Mo in ClMoO2, bonded to 2 O and Cl, and to O and Mo of the surface", "atoms_like_it_with_itself": 1, "bond_lengths_ang": {"O": [1.75, 1.87], "Cl": [2.28], "surface O": [2.05], "surface Mo": [2.57]}, "height_over_the_clean_face's_outermost_heavy_atom_ang": 1.1, "binding_energy_eV": {"r²SCAN": 229.53, "RPBE": 229.39, "PBEsol": 229.38}, "shifts": [{"from": "the substrate's own line", "eV": {"r²SCAN": 1.63, "RPBE": 1.5, "PBEsol": 1.48}, "initial-state_part_in_r²SCAN_eV": 1.89, "final-state_part_in_r²SCAN_eV": -0.26}, {"from": "free MoO2Cl2's Mo bonded to 2 O and 2 Cl", "eV": {"r²SCAN": -4.99, "RPBE": -4.86, "PBEsol": -4.61}, "initial-state_part_in_r²SCAN_eV": -0.87, "final-state_part_in_r²SCAN_eV": -4.12}], "in_r²SCAN": {"bader_charge_without_and_with_the_hole_e": [1.98, 1.54], "species'_gain_of_bader_electrons_with_the_hole": 1.21, "correction_for_the_hole's_images_already_included_eV": 0.0}}, {"line": "Cl 2p3/2", "atom": "Cl2", "which_is": "Cl, bonded to 3 Mo of the surface", "atoms_like_it_with_itself": 1, "bond_lengths_ang": {"surface Mo": [2.46, 2.57, 2.64]}, "height_over_the_clean_face's_outermost_heavy_atom_ang": 0.8, "binding_energy_eV": {"r²SCAN": 198.84, "RPBE": 198.91, "PBEsol": 198.97}, "shifts": [{"from": "free MoO2Cl2's Cl bonded to Mo", "eV": {"r²SCAN": -2.61, "RPBE": -2.62, "PBEsol": -2.44}, "initial-state_part_in_r²SCAN_eV": 0.19, "final-state_part_in_r²SCAN_eV": -2.8}], "in_r²SCAN": {"bader_charge_without_and_with_the_hole_e": [-0.53, -0.02], "species'_gain_of_bader_electrons_with_the_hole": 0.55, "correction_for_the_hole's_images_already_included_eV": -0.01}}, {"line": "O 1s", "atom": "O3", "which_is": "O in ClMoO2, bonded to Mo, and to 2 Mo of the surface", "atoms_like_it_with_itself": 1, "bond_lengths_ang": {"Mo": [1.87], "surface Mo": [2.12, 2.27]}, "height_over_the_clean_face's_outermost_heavy_atom_ang": 0.6, "binding_energy_eV": {"r²SCAN": 530.44, "RPBE": 530.48, "PBEsol": 530.7}, "shifts": [{"from": "free MoO2Cl2's O bonded to Mo", "eV": {"r²SCAN": -2.86, "RPBE": -2.86, "PBEsol": -2.61}, "initial-state_part_in_r²SCAN_eV": 0.16, "final-state_part_in_r²SCAN_eV": -3.02}], "in_r²SCAN": {"bader_charge_without_and_with_the_hole_e": [-1.02, -0.73], "species'_gain_of_bader_electrons_with_the_hole": 0.83, "correction_for_the_hole's_images_already_included_eV": 0.0}}, {"line": "O 1s", "atom": "O4", "which_is": "O in ClMoO2, bonded to Mo, and to Mo of the surface", "atoms_like_it_with_itself": 1, "bond_lengths_ang": {"Mo": [1.75], "surface Mo": [2.18]}, "height_over_the_clean_face's_outermost_heavy_atom_ang": 1.1, "binding_energy_eV": {"r²SCAN": 530.13, "RPBE": 530.16, "PBEsol": 530.35}, "shifts": [{"from": "free MoO2Cl2's O bonded to Mo", "eV": {"r²SCAN": -3.17, "RPBE": -3.19, "PBEsol": -2.96}, "initial-state_part_in_r²SCAN_eV": -0.16, "final-state_part_in_r²SCAN_eV": -3.01}], "in_r²SCAN": {"bader_charge_without_and_with_the_hole_e": [-0.92, -0.66], "species'_gain_of_bader_electrons_with_the_hole": 0.85, "correction_for_the_hole's_images_already_included_eV": 0.0}}, {"line": "Cl 2p3/2", "atom": "Cl5", "which_is": "Cl in ClMoO2, bonded to Mo", "atoms_like_it_with_itself": 1, "bond_lengths_ang": {"Mo": [2.28]}, "height_over_the_clean_face's_outermost_heavy_atom_ang": 3.0, "binding_energy_eV": {"r²SCAN": 198.09, "RPBE": 198.17, "PBEsol": 198.19}, "shifts": [{"from": "free MoO2Cl2's Cl bonded to Mo", "eV": {"r²SCAN": -3.37, "RPBE": -3.35, "PBEsol": -3.22}, "initial-state_part_in_r²SCAN_eV": -0.95, "final-state_part_in_r²SCAN_eV": -2.42}], "in_r²SCAN": {"bader_charge_without_and_with_the_hole_e": [-0.49, 0.04], "species'_gain_of_bader_electrons_with_the_hole": 0.79, "correction_for_the_hole's_images_already_included_eV": -0.1}}, {"line": "Mo 3d5/2", "atom": "Mo6", "which_is": "surface Mo bonded to O and 10 Mo, and to Cl of the species", "atoms_like_it_with_itself": 2, "bond_lengths_ang": {"O": [2.08], "Mo": "2.62 to 3.20", "species Cl": [2.64]}, "height_over_the_clean_face's_outermost_heavy_atom_ang": -1.1, "binding_energy_eV": {"r²SCAN": 228.09, "RPBE": 228.04, "PBEsol": 228.05}, "shifts": [{"from": "the substrate's own line", "eV": {"r²SCAN": 0.19, "RPBE": 0.15, "PBEsol": 0.15}, "initial-state_part_in_r²SCAN_eV": 0.34, "final-state_part_in_r²SCAN_eV": -0.15}], "in_r²SCAN": {"bader_charge_without_and_with_the_hole_e": [0.47, 0.03], "range_of_the_like_atoms'_initial-state_shifts_from_this_one_eV": [0.0, 0.11], "correction_for_the_hole's_images_already_included_eV": 0.0}}, {"line": "O 1s", "atom": "O7", "which_is": "surface O bonded to 3 Mo, and to Mo of the species", "atoms_like_it_with_itself": 1, "bond_lengths_ang": {"Mo": [2.05, 2.09, 2.18], "species Mo": [2.05]}, "height_over_the_clean_face's_outermost_heavy_atom_ang": 0.1, "binding_energy_eV": {"r²SCAN": 530.87, "RPBE": 530.93, "PBEsol": 531.19}, "in_r²SCAN": {"bader_charge_without_and_with_the_hole_e": [-1.12, -0.77], "correction_for_the_hole's_images_already_included_eV": 0.0}}, {"line": "Mo 3d5/2", "atom": "Mo8", "which_is": "surface Mo bonded to 2 O and 10 Mo, and to Mo of the species", "atoms_like_it_with_itself": 1, "bond_lengths_ang": {"O": [2.05, 2.09], "Mo": "2.65 to 3.23", "species Mo": [2.57]}, "height_over_the_clean_face's_outermost_heavy_atom_ang": -1.2, "binding_energy_eV": {"r²SCAN": 228.11, "RPBE": 228.08, "PBEsol": 228.07}, "shifts": [{"from": "the substrate's own line", "eV": {"r²SCAN": 0.22, "RPBE": 0.18, "PBEsol": 0.17}, "initial-state_part_in_r²SCAN_eV": 0.17, "final-state_part_in_r²SCAN_eV": 0.05}], "in_r²SCAN": {"bader_charge_without_and_with_the_hole_e": [0.46, -0.01], "correction_for_the_hole's_images_already_included_eV": 0.0}}, {"line": "Mo 3d5/2", "atom": "Mo9", "which_is": "surface Mo bonded to 2 O and 10 Mo, and to O of the species", "atoms_like_it_with_itself": 1, "bond_lengths_ang": {"O": [2.02, 2.18], "Mo": "2.58 to 3.24", "species O": [2.27]}, "height_over_the_clean_face's_outermost_heavy_atom_ang": -1.1, "binding_energy_eV": {"r²SCAN": 228.42, "RPBE": 228.38, "PBEsol": 228.39}, "shifts": [{"from": "the substrate's own line", "eV": {"r²SCAN": 0.53, "RPBE": 0.49, "PBEsol": 0.49}, "initial-state_part_in_r²SCAN_eV": 0.6, "final-state_part_in_r²SCAN_eV": -0.07}], "in_r²SCAN": {"bader_charge_without_and_with_the_hole_e": [0.73, 0.28], "correction_for_the_hole's_images_already_included_eV": 0.0}}], "agreement_of_the_functionals": {"shifts_whose_sign_they_agree_on": 9, "shifts_whose_sign_they_disagree_on": 0, "their_mean_span": "0.16 eV, or 7% of the shifts' mean size"}, "clean_face's_top_atoms'_binding_energies_in_r²SCAN_eV": ["O bonded to 3 Mo, 0.0 Å deep: 530.12", "Mo bonded to 2 O and 10 Mo, 1.1 Å deep: 228.29", "Mo bonded to O and 10 Mo, 1.2 Å deep: 228.05", "Mo bonded to 14 Mo, 3.4 Å deep: 228.01"], "structure": {"about": "In Å, with z along the outward normal. The atoms with lines are numbered, and the rest of the species and the slab's nearest atoms follow.", "cell_ang": [[10.891, 0.0, 0.0], [-3.63, 10.268, 0.0], [0.0, 0.0, 21.0]], "atoms": ["Mo1 0.00 0.00 0.00", "Cl2 -4.53 -0.06 -0.23", "O3 0.12 1.82 -0.42", "O4 1.51 -0.89 0.06", "Cl5 -1.07 -0.37 1.98", "Mo6 -4.24 1.68 -2.19", "O7 -1.81 -0.15 -0.96", "Mo8 -0.54 -1.05 -2.29", "Mo9 -1.36 1.62 -2.12", "O -2.77 2.55 -1.01", "Mo -3.31 -0.95 -2.18", "O -0.99 -2.69 -1.06", "Mo 1.22 1.66 -2.21", "Mo 2.11 -0.95 -2.04", "O -7.30 0.04 -1.05", "Mo -5.96 -0.97 -2.16", "Mo -6.86 1.61 -2.22", "Mo -1.45 -2.29 -4.45", "Mo -2.30 4.12 -2.18", "Mo -5.13 4.21 -2.25", "Mo -3.21 2.88 -4.39", "Mo 0.41 0.31 -4.43", "Mo 0.42 -3.59 -2.19", "Mo -5.04 0.32 -4.42", "Mo -0.51 2.88 -4.42", "O -8.20 2.55 -1.06", "Mo -2.33 0.31 -4.37", "Mo -2.43 -3.44 -2.26", "Mo 1.30 -2.24 -4.44", "Mo 0.31 4.28 -2.25", "Mo -5.95 2.89 -4.45", "O -6.47 -2.65 -1.04", "O -3.74 5.05 -1.08"]}, "run_times": ["the ground state of a slab in VASP, in PBEsol and then RPBE and then r²SCAN (77 atoms): 2,339 s on 16 vCPUs (AMD EPYC).", "a core hole of a slab in VASP, in PBEsol and then RPBE and then r²SCAN, 9 runs (77 atoms): 2,549 to 5,264 s each on 16 vCPUs (AMD EPYC, Intel Xeon)."]}